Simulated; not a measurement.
{"formula": "Co2FeSi", "space_group": "Fm-3m", "property": "magnetocrystalline anisotropy and orbital moments", "method": {"name": "r²SCAN with spin–orbit coupling, by second variation with a local stand-in for r²SCAN's exchange–correlation kernel in the spins' response", "program": "dft", "known_error": "We haven't tested its orbital moments against measurements."}, "notes": ["Orbital moments are means over a site's atoms, within atomic spheres, in second variation, and positive where parallel to the atom's spin.", "The finest k-mesh has 1,024 points, with 38 empty bands and a smearing of 0.1 eV.", "The remaining notes are on the crystal's structure and ground state.", "r²SCAN can give a metal moments that are too large, or that the real one lacks, and can choose the wrong order."], "structure": {"cell": {"a": 5.6}, "sites": [["Co", "8c", 0.25, 0.25, 0.25], ["Fe", "4a", 0, 0, 0], ["Si", "4b", 0.5, 0.5, 0.5]], "relaxed_in": "r²SCAN", "starting_structure": "a calculated one from the Materials Project"}, "values": {"anisotropy_constant_MJ_per_m3": null, "spin_magnetisation_T": 1.59, "orbital_moments_μB": {"spins along a": {"Co": 0.036, "Fe": 0.037}}}, "measured": ["Measured: saturation magnetisation 1.546 T (bulk).", "Measured: saturation magnetisation 1.508 T (L21)."], "ground_state": {"method": "r²SCAN", "program": "dft", "energy_above_hull_meV_per_atom": 0, "magnetic_order": "ferromagnetic"}, "notes_on_the_results": {"notes": ["Spin–orbit coupling is added to the collinear state by second variation. In r²SCAN the spin moments within atomic spheres are Co 1.54, Fe 3.11 μB.", "The crystal and its order are cubic, so to second order in the coupling no direction is favoured. The fourth-order constant that is left isn't calculated. In a metal it is usually some hundredths of a MJ/m³, but can be much more where an atom has a large orbital moment."]}, "run_times": {"this_property": ["r²SCAN single point with force-theorem magnetic anisotropy (4 atoms, 1,024 k-points, spin-polarised): 15 s on 4 vCPUs (AMD EPYC)."]}}